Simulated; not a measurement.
{"formula": "ZnAu2(CN)8·8H2O", "space_group": "P-1", "property": "orbital make-up of the electronic states", "method": {"name": "r²SCAN+rVV10, with Löwdin's projections of the states", "program": "our DFT code", "known_error": "In our tests on 61 crystals, our DFT code and VASP agreed within 0.05 eV on a centre and 1 point on a share nine times in ten, but another choice of orbitals often changes a share by 10 to 60% of itself, and typically moves a centre by 0.1 eV, or by 0.3 for an early metal's d and 0.7 for a metal's p."}, "notes": ["Our DFT code projects the states on free atoms' orbitals, made orthogonal by Löwdin's method, and our own script averages over energy, so counts and shares are approximate.", "A shell's centre is the mean energy of the middle 80% of its filled states, over all its element's atoms, and its marks are the means around their 10% and 90% points. Its count includes its share of the bonds, so a formally empty shell has one too.", "What a shell has below the lowest energy that is counted, as in the 2s bands of N, O and F, is left out, so its count can be short.", "In our tests against measurement (in arXiv:1505.05245 and arXiv:2007.11150), r²SCAN put the d states of Zn and Cd 1.6 to 3.2 eV too high.", "Energies are from the valence-band top, and states are counted down to −12 eV, or −17 for Zn 3d. A shell may have gaps between its marks, so its centre is a mean and needn't be a level. Weight in a distant band can pull a mark far out, and the centre too.", "The shares of the highest filled and the lowest empty state are means over any states that are degenerate with them. Those within 0.3 eV can differ, since a flatter band nearby can outweigh that state.", "These states are calculated without spin–orbit coupling, which would split Au 5d.", "The remaining notes are on the crystal's structure and ground state.", "In our tests on compounds of Rh, Ir, Pd, Pt or Au with oxygen or a halogen, the gap in r²SCAN+rVV10 was typically 30 to 50% narrower than HSE06's, which may itself be too wide."], "caution": "Some of these results are doubtful; see the notes after them.", "structure": {"cell": {"a": 6.369, "b": 8.289, "c": 10.159, "alpha": 93.61, "beta": 104.89, "gamma": 99.47}, "sites": [["Zn", "1a", 0, 0, 0], ["Au", "1f", 0.5, 0, 0.5], ["Au", "1g", 0, 0.5, 0.5], ["C", "2i", 0.01, 0.4241, 0.6832], ["C", "2i", 0.0966, 0.7309, 0.5893], ["C", "2i", 0.3233, 0.0063, 0.3081], ["C", "2i", 0.4531, 0.2246, 0.5519], ["O", "2i", 0.015, 0.2547, 0.0304], ["O", "2i", 0.2613, 0.0286, 0.9123], ["O", "2i", 0.3974, 0.4476, 0.163], ["O", "2i", 0.4153, 0.7034, 1.0026], ["N", "2i", 0.0214, 0.3826, 0.7906], ["N", "2i", 0.1523, 0.8645, 0.642], ["N", "2i", 0.2242, 0.0099, 0.1966], ["N", "2i", 0.4291, 0.3553, 0.5835], ["H", "2i", 0.0194, 0.3016, 0.9439], ["H", "2i", 0.1461, 0.3202, 0.0986], ["H", "2i", 0.2307, 0.995, 0.8148], ["H", "2i", 0.2672, 0.7299, 0.9751], ["H", "2i", 0.3834, 0.1249, 0.9384], ["H", "2i", 0.405, 0.6181, 0.065], ["H", "2i", 0.4701, 0.4932, 0.2575], ["H", "2i", 0.4975, 0.3906, 0.1259]], "relaxed_in": "r²SCAN+rVV10", "starting_structure": "a calculated one from the Materials Cloud three-dimensional crystals database, as copied in the data set Massive Atomic Diversity"}, "values": {"filled_shells": {"Zn 3d": {"electrons_per_atom": 10.0, "centre_eV": -3.17, "lower_mark_eV": -4.8, "upper_mark_eV": -0.9}, "Au 5d": {"electrons_per_atom": 9.0, "centre_eV": -4.77, "lower_mark_eV": -8.7, "upper_mark_eV": -1.8}, "C 2p": {"electrons_per_atom": 2.6, "centre_eV": -3.14, "lower_mark_eV": -7.5, "upper_mark_eV": -1.5}, "O 2p": {"electrons_per_atom": 5.0, "centre_eV": -3.19, "lower_mark_eV": -6.9, "upper_mark_eV": -0.6}, "N 2p": {"electrons_per_atom": 3.6, "centre_eV": -2.39, "lower_mark_eV": -4.9, "upper_mark_eV": -1.4}, "H 1s": {"electrons_per_atom": 0.4, "centre_eV": -6.3, "lower_mark_eV": -7.1, "upper_mark_eV": -3.5}}, "shares_within_0.3_eV_of_the_valence_band_top_percent": {"O 2p": 77, "Zn 3d": 19, "the rest": 2}, "shares_within_0.3_eV_of_the_conduction_band_bottom_percent": {"Au 5d": 22, "C 2p": 20, "N 2p": 11, "H 1s": 1, "the rest": 45}, "shares_of_the_highest_filled_state_percent": {"O 2p": 80, "Zn 3d": 18, "the rest": 2}, "shares_of_the_lowest_empty_state_percent": {"Au 5d": 20, "C 2p": 20, "N 2p": 14, "H 1s": 1, "the rest": 45}}, "ground_state": {"method": "r²SCAN+rVV10", "program": "our DFT code", "energy_above_hull_meV_per_atom": 298, "magnetic_order": "none"}, "notes_on_the_results": {"notes": ["The rest of the states lies in shells that aren't named, such as most elements' outer s, or in no orbital, as between the atoms. At the conduction-band bottom it is so large that the named shells are a poor description. Most metals' empty p shells aren't projected on, so their neighbours' counts and shares take in part of that weight."]}, "run_times": {"this_property": ["Our DFT code, r²SCAN+rVV10 single point with density of states (43 atoms, 36 k-points, 378-point k-mesh for the density of states): 60 s on 16 vCPUs (AMD EPYC)."]}}